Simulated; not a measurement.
{"formula": "Ti3ZnC", "space_group": "Pm-3m", "property": "relaxed structure and formation energy", "method": {"name": "r²SCAN", "program": "dft", "known_error": "On alloys and other crystals with few anions or none in our tests, it missed measured formation enthalpies by 0.05 eV per atom and volumes by 1.5% on average. Its competing phases and elements may have used one too. Put on one zero, their energies agreed within 0.13 meV per atom in nine of ten, but about one magnetic run in fifty ended in another state."}, "notes": ["A learned potential took the relaxation's first steps, and DFT finished it. No distortion of lower symmetry was looked for, except any that an order of spins or orbitals brings, so the crystal may be unstable against one.", "The hull is built from a list of measured and predicted phases of these elements, in the same method. Most of those were relaxed by a learned potential and then loosely by DFT, which in a few left the potential's cell as it was.", "In our tests the cohesive energies of 22 transition metals missed by 0.4 eV per atom on average, and a compound carries its elements' errors in proportion.", "The states at the Fermi level are averaged over about 0.1 eV.", "The formation energy is relative to ω-Ti (lower in r²SCAN than its usual form), hcp Zn and graphite."], "values": {"formation_energy_eV_per_atom": -0.564, "energy_above_hull_meV_per_atom": 7, "cohesive_energy_eV_per_atom": 5.19, "band_gap_eV": 0.0, "states_at_fermi_level_per_eV_per_atom": 0.59, "unenhanced_sommerfeld_coefficient_mJ_per_K2_per_mol_of_atoms": 1.4, "density_g_per_cm3": 5.14, "volume_Å3_per_atom": 14.28, "magnetic_order": "none", "dimensions_of_bonding": 3, "is_polar": false, "nearest_neighbours_Å": {"Ti–C": 2.07, "Ti–Zn": 2.93}, "neighbours": {"Ti": "2 C at 2.07 Å (180° apart), 8 Ti at 2.93 Å and 4 Zn at 2.93 Å", "Zn": "12 Ti at 2.93 Å [cuboctahedron]", "C": "6 Ti at 2.07 Å [CTi₆ octahedron]"}, "lowest_mixture_of_other_formulas": [{"formula": "Ti3C2", "space_group": "Fddd", "share_of_atoms": 0.5, "formation_energy_eV_per_atom": -0.903, "structure_is_from": "Alexandria"}, {"formula": "Ti2Zn", "space_group": "I4/mmm", "share_of_atoms": 0.3, "formation_energy_eV_per_atom": -0.18, "structure_is_from": "the Materials Project"}, {"formula": "TiZn", "space_group": "P4/mmm", "share_of_atoms": 0.2, "formation_energy_eV_per_atom": -0.263, "structure_is_by_analogy": true}], "energy_above_that_mixture_meV_per_atom": -6}, "structure": {"cell": {"a": 4.149}, "sites": [["Ti", "3c", 0, 0.5, 0.5], ["Zn", "1a", 0, 0, 0], ["C", "1b", 0.5, 0.5, 0.5]], "relaxed_in": "r²SCAN", "before_relaxation": {"source": "a calculated one from the Alexandria database", "space_group": "Pm-3m", "cell": {"a": 4.169}, "sites": [["Ti", "3c", 0, 0.5, 0.5], ["Zn", "1a", 0, 0, 0], ["C", "1b", 0.5, 0.5, 0.5]]}}, "notes_on_the_results": {"notes": ["The crystal lies 7 meV per atom above another structure of this formula, one built by analogy with a form of Ti₃NiC, in space group Cmcm. That structure has a formation energy of −0.571 eV per atom and 14.0 Å³ per atom, and is listed with 10 atoms in its primitive cell. On its own mesh of k-points, that structure's gap is zero in r²SCAN.", "The relaxed crystal is itself among the listed phases, one from Alexandria.", "No lower state came from starting with parallel or opposed spins."]}, "run_times": {"relaxation_and_ground_state": ["The learned potential PET-MAD, first guess at the structure, which DFT may not use (5 atoms): 10 s on 4 vCPUs (Intel Xeon).", "r²SCAN single point, 11 runs: from 5 s (5 atoms, 500 k-points, light settings) to 18 s (10 atoms, 216 k-points, spin-polarised, light settings) on 4 vCPUs (AMD EPYC), summing to 98 s.", "r²SCAN relaxation (5 atoms, 9×9×9 k-mesh, 4 steps): 8 s on 4 vCPUs (AMD EPYC).", "r²SCAN single point with band energies (5 atoms, 686 k-points, bands at 118 k-points): 8 s on 4 vCPUs (AMD EPYC).", "Together these used 8.3 vCPU-minutes."]}}